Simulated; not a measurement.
{"film": "Mo5Si3", "face": "Mo₅Si₃(110)", "precursor": "MoI4", "co_reactants": ["Si2H6"], "about": "A calculated cycle of thermal atomic layer deposition (ALD), in growth on one face of the film itself, so it says nothing of nucleation on another material. Its values are calculated, and use a measurement only where they say so. The precursor and the process may never have been tried, and volatility wasn't calculated. * marks an adsorbed species, (g) a gas and (s) a solid. Formulas show which atoms are joined, and no multiple bonds.", "caveat": "In rev-vdW-DF2's tests of this slab with Cl, CO and an adatom, a finer k-mesh than the energies' moved an energy of adsorption by up to 0.01 eV (0.7%), a wider cell (where the site was the same) by 0.010 eV (0.5%), and more held layers by 0.11 eV (5.8%), where the percentages are of those energies' mean size.", "series": ["Thermal ALD on Mo₅Si₃(110) with Si2H6, in which the metal's precursor changes", "Thermal ALD on Mo₅Si₃(110) from MoI4, in which the co-reactant changes", "Thermal ALD from MoI4 and Si2H6, in which the film or its face changes"], "conditions": "MoI4 at 10 Pa for 2 s, then Si2H6 at 100 Pa for 10 s, each followed by 5 s in vacuum.", "method": {"slab": "The slab was cut from the crystal at rev-vdW-DF2's lattice (a = 9.661, c = 4.905 Å), and is 6.8 Å thick, with its lowest 39% of atoms held and Si outermost. In rev-vdW-DF2 it had the lowest surface energy of 18 endings of 3 low-index faces that aren't polar, each in its smallest cell, at chemical potentials midway between those of the film's equilibria with its two neighbouring solids.", "dft": "Plane-wave PAW DFT in our DFT code. Each adsorbed fragment and each step was calculated alone on a slab about 11 to 14 Å wide. Learned potentials proposed poses and paths, and rev-vdW-DF2 gave the structures and the adsorbates' harmonic vibrations. r²SCAN+rVV10, optB88-vdW and RPBE are single points on those. optB88-vdW is close kin to rev-vdW-DF2, so their agreement shows little. RPBE has no dispersion, and can leave a molecule unbound on those structures, which acts as a false barrier to its landing, so its kinetics means little for bulky precursors.", "network": "The steps were listed by rule: the loss of each ligand, the scissions of small fragments, chosen transfers of H and of ligands, and the ways to volatile products. A step outside that list may be faster. A metal complex or silane that any of our cycles doses is taken only in the pose in which it lands, even where a step makes it on the face. Some have a form that is lower by 0.2 to about 2 eV, so such a step can be far too slow.", "rates": "Harmonic transition-state theory, on the adsorbates' own modes less a saddle's lowest, with those under 50 cm⁻¹ raised to that, and ideal gases with their full entropy. There's no tunnelling, and equivalent paths count once. Diffusion and a molecule's landing in its adsorbed state are assumed to have no barrier. An atom joins or leaves a solid, with no barrier, as a bare adatom. On a flat face a lone one usually lies well above the solid, so the last ligand may leave more easily at a real step or island. A metal atom can also do so with one of the face's O, as at a kink, and in a further run with one halogen. Either can give etching, which may or may not be real. Where DFT's layers of a compound film's own elements, or of Al or Zn, gather into islands, atoms also pass straight between those and the solids, which can speed etching as well as growth, though a step's values are a lone adatom's. Other atoms first have to leave theirs.", "simulation": "Our own mean-field rate equations, with 15 sites a nm² and nothing fitted to measurements, ran from the clean face for up to 100 cycles. Residues can go on building up for thousands, so even a growth that isn't marked as still changing may later fall, or stop. By-products never return, one with a metal, Si or B but no C or H leaves no faster than its vapour pressure in that functional allows (where it isn't also a reactant, and the calculated solids and 100 Pa of O2 can make it up; RPBE's is often many powers of ten above the others', and can give false etching), and the face keeps its structure. In a cycle, residues stay on top and block the face, and a solid that their chemical potentials favour is only noted. The precursor was also run by itself, on the steps that all its cycles on this face share, and once more with its metal's carbides, nitrides, oxides and phosphides free to grow and one atomic layer of the film within reach. Any carbon of its own can also become graphite, with no barrier, in a third such run, and in no other. In those three its own O, and its N except on a nitride, are crowded as its other fragments are. No other solid has a surface of its own, so the model can miss the growth of an oxide that ends a real window. The cycles ended sooner only where they repeated exactly, or were very slow to integrate. Any others are marked as still changing if their deposit varied by over 5% plus 0.005 atoms a nm² in the last 30, unless they swing. A swing's mean can depend on the time steps. The metal and each calculated compound of the film's two elements can grow, with no barrier to nucleation or to mixing, though a bare metal atom reaches a compound only through its pure solid, and one atomic layer of the earlier film can react in each cycle, or in the whole of a reactant's run by itself. Many windows rest on that depth. Si or B that nothing takes up stays adsorbed, so its dose limits itself by assumption. Bare foreign adatoms that are under 1e-20 a site name no solid, unless the face also holds islands of them, or bare carbon chains.", "crowding": "A fragment's binding weakens as in DFT's layers of it, or of one with the same two or more atoms other than H, and steeply beyond the densest, which a small cell can make too sharp for a large ligand. Any other, and NH3, is raised by the layer's spreading pressure times its van der Waals footprint, and if it's volatile by at most its binding. Any attraction in DFT's layers is left out, unless single atoms gather into islands. A gas with a calculated vapour pressure counts as volatile above 1e-4 Pa, a sharp switch that can itself start or stop the growth. Only this cycle's own layers lend their curves, so another cycle on this face may crowd the same fragment differently. A molecule that may lie on top of the layer takes almost no room, so one that evaporates slowly can pile up past a layer. A metal complex's saddle is raised as its reactants are, and any other by the mean of its two sides. There are no hydrogen bonds between unlike species, so NH3 and H2O are hindered too much. In 5678 of our rev-vdW-DF2 calculations of a fragment or a saddle in a layer of another, made after this rule was chosen, the mean rise was 0.52 eV, and 0.80 eV by this rule, whose mean error was 0.50 eV (77% of the rises' mean size). 40% of those layers were of O, CO, Cl or F, and 75% on pure metals. A full layer can jam, since a step's products need their whole size in it, which can give a false lack of growth. Growth can be very sensitive to those sizes: making one residue 7% smaller cut one cycle's a hundredfold, and giving fragments that differ only in H their own sizes, in place of one, moved some onsets by over 200 K, in several functionals alike. The model also assumes that H crowds only H, that bare metal atoms crowd only each other, that a co-reactant's own O, N, halogen, Si, B, Al or Zn species crowd only each other (but for O beside a halide or oxide precursor), and that all the rest crowd each other. In DFT's layers those groups do crowd each other. The assumption stands in for a real layer's defects and for reactions on top of it, so the groups' amounts can add up to more than a real face holds. One further run has a single group."}, "checks_against_measurements": ["This model missed our pass mark against published processes (70% of each outcome right, and temperatures within 50 K, better than guessing their median and 75% in order). So did an earlier version, whose cases guided its changes. It ran at its own doses, on flat faces, and is fitted to no case, but wasn't built blind to any. Growth counted, self-limited or not, at any temperature that the paper tried, unless one foreign solid stayed favoured. The figures are rev-vdW-DF2's. Its new cases are too few for a pass. Of 6 processes that grew the metal, it grew it in 3, but all of those are just old cases with one more dose. In 6 that grew an oxide or a nitride, it grew no metal, but nothing else either. For 7 precursors, its temperatures of decomposition were a mean 219 K from the published ones (42% of the absolute temperature; +162 K with its sign), or 120 K (23%; +40 K) if their carbon can become graphite, against 85 K for guessing their median. Many of the published ones are only upper bounds, and one is disputed. On the old cases, which are no test of the changes, it grew the metal in 19 of the 24 that did (RPBE in 4, and rev-vdW-DF2 in 2 if every adsorbate crowds every other), and wrongly in 3 of the 11 that didn't. It was off by 78 K (16%; +58 K) in 18 lowest reported temperatures of growth, against 47 K for guessing, and by 267 K (50%; +255 K) in 8 of decomposition, or 126 K (24%; +37 K) with graphite, against 86 K. Temperatures outside 50 to 650 °C count as those ends, and without graphite 9 of the 15 precursors didn't decompose below 650 °C. Most of the processes that grew the metal burn the ligands of Ru, Rh or Ir, and none confirms the model's growth from a chloride, or of a silicide or an aluminide.", "The model also missed our pass mark on published processes for Co, Cu, Ni, Pt, W and four nitrides, with no silicide or aluminide among them. They were listed beforehand, but the model was then changed after runs on closely related cycles, and a few weren't calculated. In rev-vdW-DF2 it grew the metal in 13 of 15 that did (7 if every adsorbate crowds every other, and 4 in RPBE), though two of those were only a Cu precursor's own decomposition. The count stayed at 13 until more of nitrogen's steps were added, which made it 14, but that came after these results had been seen, so the gain is no test. It grew the metal in just 2 of 12 more that had been set aside as poorer tests. It grew a conducting nitride in 2 of 10 that did, and only from 450 °C. Of 28 that gave an oxide, another nitride or nothing, it wrongly grew the conductor in 11 (4 with that crowding), and nothing in 14. With O₂ or O₃ as the only co-reactant, all 12 processes of Co, Cu, Ni and W really gave oxides, but it gave the metal in 7. It was off by a mean 122 K (23% of the absolute temperature; +89 K with its sign) in 11 lowest reported temperatures of growth, most of all on the nitrides, against 79 K for guessing their median. In 11 temperatures of decomposition, many only bounds and none on Cu or Ni, it was off by 264 K (51%; +264 K), or 135 K (26%; +84 K) with graphite, against 66 K. Those figures count as 650 °C the 2 that didn't grow below that, and the 7 that didn't decompose (1 with graphite).", "Against the tabulated enthalpies of 26 whole reactions of 12 precursors (halides, carbonyls and RuO₄), for each molecule of precursor, the mean absolute error was 1.57 eV (47% of the mean size) in rev-vdW-DF2, 1.59 (47%) in r²SCAN+rVV10, 1.94 (57%) in optB88-vdW and 1.76 (52%) in RPBE. Every one was too far uphill in every method, so the methods' spread doesn't show this error. VASP repeated three of them in all but RPBE, and was a further 0.05 to 0.36 eV uphill (2% to 13% of the error). In rev-vdW-DF2, 93 differences between them of over 0.3 eV (5.1 on average) were 15% off, and 95% had the right sign. So rev-vdW-DF2 missed our pass mark (0.5 eV and 15%). For 3 that burn two precursors' ligands, the mean absolute error was 5.53 eV (8.9% of the mean size) in rev-vdW-DF2, 4.46 (7.1%) in r²SCAN+rVV10, 5.67 (9.1%) in optB88-vdW and 4.88 (7.8%) in RPBE. So rev-vdW-DF2 missed our pass mark (the same).", "Against 15 barriers of small molecules on Ru, Rh, Ir and NiAl, derived from measurements (three are those of functionals that match molecular beams, one of them RPBE), the mean absolute error was 0.41 eV (46% of the mean size) in rev-vdW-DF2, 0.50 (55%) in r²SCAN+rVV10, 0.35 (39%) in optB88-vdW and 0.16 (18%) in RPBE. On average rev-vdW-DF2 put the 7 from the gas 0.56 eV (77%) too low, the 5 splittings on the surface 0.29 eV (31%) too low and the 3 recombinations 0.28 eV (22%) too high. In rev-vdW-DF2, 29 differences between them of over 0.2 eV (0.87 on average) were 58% off, and 86% had the right sign. So rev-vdW-DF2 missed our pass mark (0.2 eV and 25%, with differences under 50% off and 85% right in sign). RPBE met it. Trends between faces are barely tested. No measured case had a halogen, a precursor or a large ligand, or was on Mo or a silicide.", "Against 9 binding energies of H, O and small molecules on Ru, Rh and Ir, derived from measurements, the mean absolute error was 0.33 eV (29% of the mean size) in rev-vdW-DF2, 0.49 (43%) in r²SCAN+rVV10, 0.33 (29%) in optB88-vdW and 0.29 (25%) in RPBE. In rev-vdW-DF2, all of them were too strong. RPBE's error is mostly that of NH₃ and two alkanes, which it binds too weakly or not at all. In rev-vdW-DF2, 7 differences between them of over 0.2 eV (0.61 on average) were 25% off, and 100% had the right sign. So rev-vdW-DF2 missed our pass mark (0.2 eV and 25%, with differences under 50% off and 85% right in sign). Trends between faces are barely tested. No measured case had a halogen, a precursor or a large ligand, or was on Mo or a compound."], "this_network": {"fragments": 27, "steps": {"with a saddle": 26, "with no saddle on their lowest proposed path": 1, "with an estimated top": 8, "dropped, since a fragment of theirs falls apart by itself": 2}, "layers": 6}, "how_steps_are_given": "Each functional's list is the reaction energy and the barrier (electronic, in eV), and log10 of the rate constant per second at 200, 300 and 400 °C. All are for the bare face, and count from reactants that lie apart, so crowding changes them. A rate is the constant times each reactant's coverage, and a landing's is for one site at its dose's pressure. The bonds and the prefactor are rev-vdW-DF2's, and the prefactor goes with the electronic barrier at 300 °C. The lists of fastest steps rank only scissions, chosen transfers and desorption, and not additions or most other reverse steps, which may be faster.", "cycle": {"simulation": "rev-vdW-DF2's at 400 °C", "outcome": "unlimited growth, off the film's composition", "its last cycle's balance for each Mo atom, to two figures, without traces but with side reactions, which an endless supply of gas can make huge": "1.2 MoI4(g) + 1.8 Si2H6(g) → MoSi2(s) + 0.19 MoI3(g) + 1.5 SiI2(g) + 5.3 H2(g) + 0.51 I2(g) + 0.079 I(g)", "doubt": "For its gases to leave at 400 °C, the model's crowding has to weaken their binding: I2's by at least 1.7 eV. On a real face they may stay, or react in another way.", "route": "One closed route along that cycle's net flows, for one unit of MoSi2. Others run beside it, so its net reaction needn't be the balance.", "net": {"reaction": "MoI4(g) + 2 Si2H6(g) → MoSi2(s) + 2 SiI2(g) + 6 H2(g)", "electronic energy, and free energy at 200, 300 and 400 °C with each gas at 1 bar, in eV": {"rev-vdW-DF2": [-1.27, -4.14, -4.68, -5.22], "r²SCAN+rVV10": [-0.37, -3.25, -3.78, -4.33], "optB88-vdW": [-0.61, -3.49, -4.03, -4.57], "RPBE": [-0.56, -3.44, -3.98, -4.52]}, "agreement": "The functionals agree on the sign at 300 °C, where they differ by up to 0.90 eV, or 22% of its mean size.", "by_other_methods": {"about": "Enthalpy at 298 K, partly from measurement. The gases and the solid's free atoms are in each method, in Gaussians, with rev-vdW-DF2's vibrations. The atoms condense by their elements' measured enthalpies of sublimation (CRC Handbook, 2000), and a compound forms from its elements in rev-vdW-DF2. It has no spin–orbit coupling, whose lowering of a heavy atom would put deposition further downhill. No rate or simulation uses it. Against the tabulated enthalpies of 12 reductions of gaseous halides and oxides by H₂, the mean absolute error was 0.46 eV (20% of the mean size) in ωB97M-V, 0.55 (23%) in ωB97M(2) and 0.35 (15%) in CCSD(T). So ωB97M-V missed our pass mark (0.5 eV and 15%). On the 26 reactions by which the slabs' methods were checked, the mean absolute error was 0.72 eV (21% of the mean size) in ωB97M-V, 0.85 (25%) in ωB97M(2) and 0.32 (9.4%) in CCSD(T). On the 3 that burn ligands, the mean absolute error was 1.68 eV (2.7% of the mean size) in ωB97M-V, 1.68 (2.7%) in ωB97M(2) and 0.32 (2.1%) in CCSD(T) (on the 1 that gave a value). No scored case had Rh or Ir.", "enthalpy_at_25_°C_eV": {"CCSD(T)": -1.95, "ωB97M-V": -2.15, "ωB97M(2)": -1.52}}}, "doses": [{"dose": "MoI4", "sum": "MoI4(g) + 4 Si* → MoSi2(s) + 2 SiI2(g)", "steps": [{"step": "MoI4(g) → MoI4*", "rev-vdW-DF2": [-3.69, 0.0, 3.5, 3.5, 3.4], "r²SCAN+rVV10": [-3.5, 0.0, 3.5, 3.5, 3.4], "optB88-vdW": [-3.6, 0.0, 3.5, 3.5, 3.4], "RPBE": [-1.73, 0.0, 3.5, 3.5, 3.4]}, {"step": "MoI4* → MoI3* + I*, with no saddle by assumption", "note": "Many starts of MoI4* fell apart as they relaxed on the learned potential PET-MAD, so the simulation lets it split and rejoin with no saddle, beside any path that has one. DFT didn't test that.", "reaction_energy_eV": {"rev-vdW-DF2": -2.36, "r²SCAN+rVV10": -2.5, "optB88-vdW": -2.23, "RPBE": -2.15}}, {"step": "MoI3* → MoI2* + I*", "rev-vdW-DF2": [-0.49, 0.33, 8.7, 9.3, 9.7], "r²SCAN+rVV10": [-0.56, 0.3, 9.0, 9.6, 10.0], "optB88-vdW": [-0.47, 0.35, 8.4, 9.1, 9.6], "RPBE": [-0.35, 0.38, 8.1, 8.8, 9.3], "bonds_at_the_saddle": "Mo–I 4.11 Å", "log10_prefactor": 12.2}, {"step": "MoI2* → MoI* + I*", "rev-vdW-DF2": [0.6, 1.5, -3.3, -0.5, 1.5], "r²SCAN+rVV10": [0.64, 1.58, -4.1, -1.2, 0.9], "optB88-vdW": [0.56, 1.46, -2.9, -0.2, 1.8], "RPBE": [0.49, 1.24, -0.5, 1.8, 3.4], "bonds_at_the_saddle": "Mo–I 4.02 Å", "log10_prefactor": 12.7}, {"step": "MoI* → Mo* + I*", "rev-vdW-DF2": [0.61, 1.25, -0.4, 1.9, 3.5], "r²SCAN+rVV10": [0.68, 1.43, -2.3, 0.3, 2.2], "optB88-vdW": [0.58, 1.16, 0.5, 2.6, 4.1], "RPBE": [0.54, 1.29, -0.9, 1.5, 3.2], "bonds_at_the_saddle": "Mo–I 3.61 Å", "log10_prefactor": 12.8}, {"step": "Si* + I* → SiI*", "times": "2", "rev-vdW-DF2": [0.4, 0.86, 3.4, 5.0, 6.2], "r²SCAN+rVV10": [0.39, 1.0, 1.9, 3.8, 5.1], "optB88-vdW": [0.33, 0.75, 4.6, 6.0, 7.0], "RPBE": [0.23, 0.89, 3.1, 4.8, 5.9], "bonds_at_the_saddle": "Si–I 4.07 Å", "log10_prefactor": 12.6}, {"step": "SiI* + I* → SiI2*", "times": "2", "rev-vdW-DF2": [0.65, 0.95, 2.5, 4.3, 5.5], "r²SCAN+rVV10": [0.7, 1.04, 1.6, 3.5, 4.9], "optB88-vdW": [0.6, 0.92, 2.8, 4.5, 5.7], "RPBE": [0.59, 0.9, 3.0, 4.7, 5.9], "bonds_at_the_saddle": "Si–I 2.77 Å", "log10_prefactor": 12.6}, {"step": "SiI2* → SiI2(g)", "times": "2", "rev-vdW-DF2": [2.82, 2.82, -11.7, -6.7, -3.1], "r²SCAN+rVV10": [3.13, 3.13, -15.0, -9.4, -5.4], "optB88-vdW": [2.81, 2.81, -11.6, -6.6, -3.1], "RPBE": [1.84, 1.84, -1.2, 2.0, 4.2], "log10_prefactor": 18.1}, {"step": "Mo* → Mo(s)", "reaction_energy_eV": {"rev-vdW-DF2": -1.62, "r²SCAN+rVV10": -1.6, "optB88-vdW": -1.6, "RPBE": -1.41}}, {"step": "1/2 Mo(s) + Si* → 1/2 MoSi2(s)", "times": "2", "reaction_energy_eV": {"rev-vdW-DF2": -0.9, "r²SCAN+rVV10": -0.98, "optB88-vdW": -0.83, "RPBE": -0.88}}]}, {"dose": "Si2H6", "sum": "2 Si2H6(g) → 6 H2(g) + 4 Si*", "steps": [{"step": "Si2H6(g) → SiH3SiH2* + H*", "times": "2", "note": "No minimum was found for Si2H6*, whose pieces stand for it.", "rev-vdW-DF2": [-2.02, 0.0, 5.0, 5.0, 4.9], "r²SCAN+rVV10": [-2.23, 0.0, 5.0, 5.0, 4.9], "optB88-vdW": [-1.83, 0.0, 5.0, 5.0, 4.9], "RPBE": [-1.02, 0.0, 5.0, 5.0, 4.9]}, {"step": "SiH3SiH2* → SiH2* + SiH3*", "times": "2", "rev-vdW-DF2": [-0.72, 0.34, 9.3, 9.9, 10.3], "r²SCAN+rVV10": [-0.66, 0.38, 8.9, 9.5, 10.0], "optB88-vdW": [-0.79, 0.44, 8.2, 9.0, 9.5], "RPBE": [-0.7, 0.49, 7.6, 8.5, 9.1], "bonds_at_the_saddle": "Si–Si 3.86 Å", "log10_prefactor": 12.8}, {"step": "SiH3* → SiH2* + H*", "times": "2", "rev-vdW-DF2": [0.0, 0.61, 6.9, 7.9, 8.7], "r²SCAN+rVV10": [0.0, 0.59, 7.1, 8.1, 8.8], "optB88-vdW": [0.0, 0.64, 6.5, 7.6, 8.4], "RPBE": [0.01, 0.56, 7.4, 8.3, 9.0], "bonds_at_the_saddle": "Si–H 1.83 Å", "log10_prefactor": 13.3}, {"step": "SiH2* → SiH* + H*", "times": "4", "rev-vdW-DF2": [-0.3, 0.32, 9.5, 10.0, 10.4], "r²SCAN+rVV10": [-0.38, 0.19, 10.9, 11.2, 11.4], "optB88-vdW": [-0.24, 0.39, 8.8, 9.4, 9.9], "RPBE": [-0.25, 0.24, 10.3, 10.7, 10.9], "bonds_at_the_saddle": "Si–H 1.88 Å", "log10_prefactor": 12.8}, {"step": "SiH* → Si* + H*", "times": "4", "rev-vdW-DF2": [0.0, 0.35, 9.8, 10.4, 10.8], "r²SCAN+rVV10": [0.0, 0.4, 9.2, 9.9, 10.4], "optB88-vdW": [0.08, 0.36, 9.7, 10.3, 10.7], "RPBE": [-0.04, 0.26, 10.7, 11.2, 11.5], "bonds_at_the_saddle": "Si–H 2.01 Å", "log10_prefactor": 13.5}, {"step": "2 H* → H2*", "times": "6", "note": "Its top is the highest of several saddles.", "rev-vdW-DF2": [1.01, 1.18, 2.1, 4.3, 6.0], "r²SCAN+rVV10": [1.17, 1.29, 0.9, 3.4, 5.2], "optB88-vdW": [0.96, 1.14, 2.5, 4.7, 6.3], "RPBE": [0.86, 1.11, 2.8, 5.0, 6.5], "bonds_at_the_saddle": "H–H 0.76 Å", "log10_prefactor": 14.8}, {"step": "H2* → H2(g)", "times": "6", "rev-vdW-DF2": [0.06, 0.06, 11.4, 11.4, 11.3], "r²SCAN+rVV10": [0.05, 0.05, 11.5, 11.4, 11.4], "optB88-vdW": [0.07, 0.07, 11.3, 11.2, 11.2], "RPBE": [-0.01, 0.0, 12.2, 12.0, 11.8], "log10_prefactor": 11.9}]}]}, "competing_reactions": {"fastest_steps_of_each_reactant_and_ligand": {"MoI4*": [{"step": "MoI4* → MoI3* + I*, with no saddle by assumption", "values": "as above"}, {"step": "MoI4* → MoI3* + I*", "note": "Its top isn't a converged saddle, but is held where a learned potential's was.", "rev-vdW-DF2": [-2.36, 0.34, 8.6, 9.3, 9.7], "r²SCAN+rVV10": [-2.5, 0.21, 10.0, 10.4, 10.7], "optB88-vdW": [-2.23, 0.42, 7.8, 8.5, 9.1], "RPBE": [-2.15, 0.61, 5.8, 6.9, 7.7], "log10_prefactor": 12.3}, {"step": "MoI4* + Si* → MoI3* + SiI*", "rev-vdW-DF2": [-1.96, 7.6, 8.5, 9.2], "r²SCAN+rVV10": [-2.11, 0.64, 6.2, 7.4, 8.2], "optB88-vdW": [-1.9, 0.44, 8.4, 9.2, 9.7], "RPBE": [-1.92, 0.52, 7.4, 8.4, 9.1], "bonds_at_the_saddle": "Mo–I 3.89 Å, I–Si 2.73 Å", "log10_prefactor": 13.0}, {"step": "MoI4* → MoI4(g)", "rev-vdW-DF2": [3.69, 3.69, -19.8, -13.1, -8.5], "r²SCAN+rVV10": [3.5, 3.5, -17.7, -11.4, -7.0], "optB88-vdW": [3.6, 3.6, -18.7, -12.3, -7.7], "RPBE": [1.73, 1.73, 1.1, 4.1, 6.2], "log10_prefactor": 19.4}]}, "the_precursor_alone": {"about": "One dose and purge of the precursor on the clean face at 400 °C, in rev-vdW-DF2's simulation.", "gases_given_off_less_taken_up_per_nm2": {"MoI4(g)": -2.7, "I2(g)": 1.6, "I(g)": 0.066, "MoI3(g)": 0.053}, "left_on_each_nm2": {"MoI3*": 2.2, "MoI2*": 0.45}, "doubt": "For its gases to leave at 400 °C, the model's crowding has to weaken their binding: I2's by at least 1.7 eV. On a real face they may stay, or react in another way.", "one_of_its_routes": "MoI4(g) → MoI3* + 1/2 I2(g)", "steps": [{"step": "MoI4(g) → MoI4*", "values": "as above"}, {"step": "MoI4* → MoI3* + I*, with no saddle by assumption", "values": "as above"}, {"step": "2 I* → I2(g)", "times": "1/2", "note": "No minimum was found for I2*, whose pieces stand for it.", "rev-vdW-DF2": [3.96, 3.96, -25.6, -18.4, -13.4], "r²SCAN+rVV10": [4.2, 4.2, -28.1, -20.5, -15.1], "optB88-vdW": [3.96, 3.96, -25.6, -18.4, -13.4], "RPBE": [2.94, 2.94, -14.7, -9.4, -5.7], "log10_prefactor": 16.4}]}, "by_thermodynamics": {"about": "Each reactant's most favourable overall reaction by itself or with the film, whatever its rate, among the calculated solids and this network's gases, by rev-vdW-DF2's free energy at 300 °C.", "MoI4": {"reaction": "1/11 Mo5Si3(s) + MoI4(g) → 16/11 MoI2(s) + 3/11 SiI4(g)", "electronic energy, and free energy at 200, 300 and 400 °C with each gas at 1 bar, in eV": {"rev-vdW-DF2": [-2.13, -1.23, -1.05, -0.87], "r²SCAN+rVV10": [-1.99, -1.08, -0.91, -0.73], "optB88-vdW": [-2.21, -1.3, -1.12, -0.95], "RPBE": [-0.81, 0.1, 0.27, 0.45]}, "agreement": "The functionals disagree on the sign at 300 °C, where they differ by up to 1.39 eV, or 166% of its mean size."}, "Si2H6": {"reaction": "2/7 Mo5Si3(s) + Si2H6(g) → 10/7 MoSi2(s) + 3 H2(g)", "electronic energy, and free energy at 200, 300 and 400 °C with each gas at 1 bar, in eV": {"rev-vdW-DF2": [-1.66, -2.59, -2.76, -2.93], "r²SCAN+rVV10": [-1.66, -2.59, -2.76, -2.93], "optB88-vdW": [-1.24, -2.17, -2.34, -2.52], "RPBE": [-1.24, -2.17, -2.34, -2.51]}, "agreement": "The functionals agree on the sign at 300 °C, where they differ by up to 0.42 eV, or 16% of its mean size."}}, "decomposition_in_the_gas": {"method": "Single points in Gaussian bases in our DFT code, on PBE0-D3(BJ) structures, for the single steps that a search with the learned potential OrbMol-v2 found likeliest. Saddles have transition-state theory's rates, and bonds that break without one a ceiling, from rejoining at every collision. The rates are for 10 Pa of the vapour in 100 Pa of N2, and are forward ones alone, so less is lost where the products rejoin. Surfaces, chains and routes of several steps aren't counted, and can be far faster. Against 5 measured rates of silanes' and aluminium alkyls' eliminations at high pressure, the rates were off by a mean factor of 18.1 in ωB97M-V, 19.8 in PBE0-D3(BJ) and 86.0 in r²SCAN-D4. As free-energy barriers, in ωB97M-V, 8 differences between them of over 0.2 eV (0.68 on average) were 29% off, and 100% had the right sign. So ωB97M-V missed our pass mark (tenfold, with differences under 50% off and 85% right in sign). No transition metal's rate was checked, nor the slowing at low pressure. These rates aren't in the simulation.", "MoI4": {"fastest_at_400_°C": "MoI4 → MoI3 + I", "doubts": ["Some of these results are doubtful; see the notes after them."], "log10 of a ceiling on the calculated channels' forward rate per second at 200, 300 and 400 °C": {"ωB97M-V": [-5.8, -2.7, -0.6], "PBE0-D3(BJ)": [-8.7, -5.0, -2.5], "r²SCAN-D4": [-10.2, -6.2, -3.5], "ωB97M(2)": [-9.8, -5.8, -3.2], "CCSD(T)": [-8.4, -4.8, -2.3]}, "notes_on_the_results": {"doubts": ["ωB97M-V's energy of MoI4 → MoI3 + I is 27 kJ/mol below CCSD(T)'s 251 (both electronic), so the main value is unsure."]}}, "Si2H6": {"fastest_at_400_°C": "Si2H6 → SiH4 + SiH2", "doubts": ["Some of these results are doubtful; see the notes after them."], "log10 of the calculated channels' forward rate per second at 200, 300 and 400 °C": {"ωB97M-V": [-7.6, -3.8, -1.2], "PBE0-D3(BJ)": [-9.8, -5.4, -2.5], "r²SCAN-D4": [-9.9, -5.5, -2.6], "ωB97M(2)": [-8.0, -4.1, -1.5], "CCSD(T)": [-8.0, -4.1, -1.5]}, "notes_on_the_results": {"doubts": ["This molecule is one of the check's. At 327 °C and high pressure, ωB97M-V's rate for single molecules is 25 times too fast."]}}}}, "simulated_growth": {"about": "Simulated every 25 °C. Growth is the metal's atoms a nm² in the last cycle, and counts from 0.15. It's unlimited, as in chemical vapour deposition, if it's over 30 or if a dose of the precursor by itself still deposits over a quarter as much after 200 to 1,900 s of it, on the shared steps, which lack any traps or routes that this cycle's add. That deposit may then still be changing, by tenfold or more. What one reactant deposits otherwise is named at about that share, and etching is a net loss of the metal. Such rates assume an endless supply of gas. Self-limited growth needn't be saturated, since the cycle may clear the residues that stop a reactant by itself. A window is where growth is self-limited, the metal's share of the deposit is within 9 at.% of the film's, the precursor doesn't go on depositing with its residues, and no foreign solid is named. One is named only if it's favoured at the end of every dose (in unlimited growth, of the precursor's), among the elements and the incomplete set of compounds, nearly all binary, that were calculated. The face also has to hold over one atom a nm² of each of its foreign elements, even if only in whole ligands, so a solid may be favoured within a window too. Of several, the one that gains most for each of its atoms is named, though another may be more stable. Where the cycles swing, and no solid passes that test in all of them, one that passes it in over half of them is named. Wherever growth passed those tests as self-limited, up to five cycles were also run with the precursor's dose 100 times as long, and likewise with that of any co-reactant with Al or Zn. The precursor's part of a deposit is its metal, and that co-reactant's is all the rest. Unless that part was then under 4.5 atoms a nm², or under 7.5 times the usual growth, whole runs followed with the dose 10 and 100 times as long, and one that swings gives its mean. A rise from one length to the next is steep if each usual dose's length adds over 0.15 atoms a nm², and over a quarter of the usual growth. Growth doesn't count as self-limited where that part passes 45 atoms a nm² (80 for the precursor on a metal, with a co-reactant of Si or B, or with one of Al or Zn where the precursor alone deposits under 0.15) with or after a steep rise, even if it then levels off. Where the hundredfold dose gave under 45, but over 13.5 and over 22.5 times the usual growth, a dose 1,000 times as long was run too, which counts only if its own rise is steep. All those runs start from the clean face, which a longer dose can poison sooner, so a rise can be missed. The amounts are given up to 400 °C, and not for the further runs. All four functionals put every checked deposition from a halide, a carbonyl or RuO4 too far uphill, by about half of its enthalpy's mean size, so a lack of growth, or etching, may be false even where they agree.", "doubt": "Any metal from the precursor by itself grows at this compound face's rates, though it would soon cover the face, so such growth may be false. MoI3 leaves as fast as its vapour pressure in the model allows at 400 to 500 °C in rev-vdW-DF2; 425 to 550 °C in r²SCAN+rVV10; 425 to 525 °C in optB88-vdW. That rate is an upper bound, and the pressure can be several powers of ten off, so any etching, onset or end of growth there is unsure. In rev-vdW-DF2 MoI4's dose is over 10,000 times its vapour pressure at 50 to 75 °C, so it would probably just condense there. The model doesn't let it, so any growth there may be false. Growth counts as self-limited at 525 to 550 °C in r²SCAN+rVV10, though it's unlimited at a lower temperature. Only thresholds tell the two apart, so it may still rise in step with the dose.", "rev-vdW-DF2": {"outcomes": {"50 to 375 °C": "no growth of Mo5Si3", "400 to 650 °C": "unlimited growth, off the film's composition"}, "°C": [100, 150, 200, 250, 300, 350, 400], "Mo in a cycle": [0, 0, 0, 0, 0, 0.021, 0.29], "Si in a cycle": [0, 0, 0, 0, 0, 0.042, 0.58], "Mo from the precursor alone": [0, 0, 0, 0, 0, 0.011, 0.13], "at_375_°C_where_the_cycles_give_no_growth": {"left_on_each_nm2": {"Si*": 18, "MoI3*": 1.6, "MoI2*": 1.1}, "most_limiting_step": "MoI* → Mo* + I*, in the dose and purge of MoI4. Its barrier on the bare face is 1.25 eV. Made ten times faster both ways, it raises the growth a few cycles later from 0.089 to 0.28, the most of 14 tried that pile up no residue. Over the last 20 of 200 more cycles the mean growth is 0.28 with that haste, and 0.089 without. It makes a bare adatom, which real growth may not need."}}, "r²SCAN+rVV10": {"outcomes": {"50 to 450 °C": "no growth of Mo5Si3", "475 to 500 °C": "unlimited growth, off the film's composition", "525 to 550 °C": "self-limited growth, off the film's composition", "575 to 650 °C": "unlimited growth, off the film's composition"}, "°C": [100, 150, 200, 250, 300, 350, 400], "Mo in a cycle": [0, 0, 0, 0, 0, 0, 0.0095], "Si in a cycle": [0, 0, 0, 0, 0, 0, 0.019], "Mo from the precursor alone": [0, 0, 0, 0, 0, 0, 0], "at_400_°C_where_the_cycles_give_no_growth": {"left_on_each_nm2": {"Si*": 18, "MoI2*": 1.5, "MoI3*": 1.2}, "most_limiting_step": "MoI* → Mo* + I*, in the dose and purge of MoI4. Its barrier on the bare face is 1.43 eV. Made ten times faster both ways, it raises the growth a few cycles later from 0.0095 to 0.033, the most of 13 tried that pile up no residue. Over the last 20 of 200 more cycles the mean growth is 0.032 with that haste, and 0.0095 without. It makes a bare adatom, which real growth may not need."}}, "optB88-vdW": {"outcomes": {"50 to 300 °C": "no growth of Mo5Si3", "325 to 450 °C": "self-limited growth, off the film's composition", "475 °C": "unlimited growth, off the film's composition", "500 to 525 °C": "unlimited growth, off the film's composition; a dose converts or removes nearly all of the main solid within reach, so the amounts may depend on that assumed depth", "550 to 650 °C": "unlimited growth, off the film's composition"}, "°C": [100, 150, 200, 250, 300, 350, 400], "Mo in a cycle": [0, 0, 0, 0, 0.064, 0.88, 3.4], "Si in a cycle": [0, 0, 0, 0, 0.13, 1.8, 6.9], "Mo from the precursor alone": [0, 0, 0, 0, 0, 0.016, 0.17], "at_300_°C_where_the_cycles_give_no_growth": {"left_on_each_nm2": {"Si*": 14, "MoI3*": 1.4, "MoI2*": 1.3}, "most_limiting_step": "MoI* → Mo* + I*, in the dose and purge of MoI4. Its barrier on the bare face is 1.16 eV. Made ten times faster both ways, it raises the growth a few cycles later from 0.064 to 0.22, the most of 10 tried that pile up no residue. Over the last 20 of 200 more cycles the mean growth is 0.22 with that haste, and 0.064 without. It makes a bare adatom, which real growth may not need."}}, "RPBE": {"outcomes": {"50 to 275 °C": "no growth of Mo5Si3", "300 to 375 °C": "self-limited growth, off the film's composition", "400 to 425 °C": "unlimited growth, off the film's composition", "450 °C": "unlimited growth, off the film's composition; a dose converts or removes nearly all of the main solid within reach, so the amounts may depend on that assumed depth", "475 to 650 °C": "unlimited growth, off the film's composition"}, "°C": [100, 150, 200, 250, 300, 350, 400], "Mo in a cycle": [0, 0, 0, 0, 0.21, 2.4, 5.6], "Si in a cycle": [0, 0, 0, 0.008, 0.42, 4.8, 11], "Mo from the precursor alone": [0, 0, 0, 0, 0.006, 0.16, 2.3], "atoms a nm² in a cycle with longer doses of MoI4": {"375 °C": {"times as long": [1, 10, 100], "Mo": [4.2, 8.3, 45], "Si": [8.5, 17, 90]}}, "where_the_layer_swings_from_cycle_to_cycle_so_that_the_last_ones'_mean_is_given": "225 to 250 °C", "at_275_°C_where_the_cycles_give_no_growth": {"left_on_each_nm2": {"Si*": 12, "MoI2*": 2.7}, "most_limiting_step": "MoI* → Mo* + I*, in the dose and purge of Si2H6. Its barrier on the bare face is 1.29 eV. Made ten times faster both ways, it raises the growth a few cycles later from 0.031 to 0.2, the most of 14 tried that pile up no residue. Over the last 20 of 200 more cycles the mean growth is 0.2 with that haste, and 0.031 without. It makes a bare adatom, which real growth may not need."}}, "rev-vdW-DF2, if every adsorbate crowds every other": {"50 to 375 °C": "no growth of Mo5Si3", "400 °C": "self-limited growth, off the film's composition", "425 to 650 °C": "unlimited growth, off the film's composition"}, "rev-vdW-DF2, if a metal atom can join or leave the film with one halogen, as at a kink": {"50 to 250 °C": "no growth of Mo5Si3", "275 to 350 °C": "self-limited growth, off the film's composition", "375 °C": "growth, off the film's composition; the deposit rises steeply with a longer dose of MoI4, to several layers", "400 °C": "unlimited growth, off the film's composition", "425 to 450 °C": "unlimited growth, off the film's composition; a dose converts or removes nearly all of the main solid within reach, so the amounts may depend on that assumed depth", "475 to 650 °C": "unlimited growth, off the film's composition"}}, "one_simulated_cycle": {"about": "Cycle 5 of rev-vdW-DF2's simulation at 400 °C, on each nm². Only the largest amounts are given.", "doses": [{"dose": "MoI4", "gases_given_off_less_taken_up": {"SiI2(g)": 0.36, "MoI4(g)": -0.35, "I2(g)": 0.15, "MoI3(g)": 0.054, "I(g)": 0.02}, "left_after_its_purge": {"Si*": 17, "MoI2*": 1.4, "MoI3*": 1.2, "I*": 0.098}, "change_in_solids": {"MoSi2(s)": 0.26}}, {"dose": "Si2H6", "gases_given_off_less_taken_up": {"H2(g)": 1.6, "Si2H6(g)": -0.52, "SiI2(g)": 0.09}, "left_after_its_purge": {"Si*": 18, "MoI2*": 1.6, "MoI3*": 1.0, "I*": 0.16}, "change_in_solids": {"MoSi2(s)": 0.028}}]}, "simulated_window_up_to_400_°C": {"rev-vdW-DF2": "none", "r²SCAN+rVV10": "none", "optB88-vdW": "none", "RPBE": "none", "agreement": "No functional has one.", "rev-vdW-DF2, if every adsorbate crowds every other": "none", "rev-vdW-DF2, if a metal atom can join or leave the film with one halogen, as at a kink": "none", "self-limited growth, without the window's other conditions": {"rev-vdW-DF2": "none", "r²SCAN+rVV10": "none", "optB88-vdW": "325 to 400 °C", "RPBE": "300 to 375 °C"}}}